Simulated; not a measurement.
{"formula": "IrAs3", "space_group": "Im-3", "property": "the elastic constants, and the bulk, shear and Young's moduli", "method": {"name": "small strains, starting from the crystal as relaxed in optB86b-vdW", "program": "VASP 6.6.1", "run_in": "optB86b-vdW", "as_run": ["VASP strained the relaxed crystal, in optB86b-vdW."], "in_general": "The cell is strained slightly along each independent direction, its atoms are relaxed, and the elastic constants are read from the stresses, in the ground state's own method and magnetic order. The moduli are Hill's means for a dense polycrystal at 0 K. They say how a perfect crystal gives at first, and nothing of when it yields or breaks. Our DFT code, VASP or ABINIT gives the forces and stresses, and our own scripts fit the constants to them. Outside our DFT code they also relax the atoms, and they correct VASP's stress for its cutoff."}, "notes": ["VASP strained the relaxed crystal, in optB86b-vdW."], "values": {"bulk_modulus_in_GPa": 135, "shear_modulus_in_GPa": 87, "Young's_modulus_in_GPa": 214}, "structure": {"cell": {"a": 8.54}, "sites": [["Ir", "8c", 0.25, 0.25, 0.25], ["As", "24g", 0, 0.1457, 0.3478]], "relaxed_in": "optB86b-vdW", "starting_structure": "a measured one from the Crystallography Open Database"}, "notes_on_the_results": {"notes": ["Elastic constants in GPa (atoms relaxed under strains of about 2%): C₁₁ = 262, C₁₂ = 71.4, C₄₄ = 81.2.", "A polycrystal, by Hill's mean: bulk modulus 135 GPa, shear modulus 86.5 GPa, Young's modulus 214 GPa, Poisson's ratio 0.24."]}, "run_times": {"this_calculation": ["The learned potential PET-OMat, finite-difference Hessian to precondition DFT's relaxation, 2 runs (16 atoms): 13 s each on 4 vCPUs (AMD EPYC).", "VASP, optB86b-vdW relaxation in a fixed cell for the elastic constants, 2 runs (16 atoms, 8×8×8 k-mesh, 3 steps): 22 to 29 min each on 32 vCPUs.", "Together these used 28 vCPU-hours."]}}